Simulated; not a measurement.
{"formula": "Al(H2PO2)3", "space_group": "C2/c", "property": "spin–orbit splittings at the band edges", "method": {"name": "r²SCAN with spin–orbit coupling", "program": "dft", "known_error": "In our tests on 11 semiconductors with no atom heavier than tellurium, r²SCAN's split-off energies were typically 5% under the measured ones (in Carrier and Wei, arXiv:cond-mat/0403409), while its gaps are usually too narrow, and its spin splittings have had only one test against measurement (Sakano et al., arXiv:1205.3005)."}, "notes": ["The bands, and so the gap, were made self-consistent with spin–orbit coupling, with no atom moved.", "The crystal has an inversion, which with time reversal keeps every level twofold, so no band's spins are split.", "Coordinates of k are in the reciprocal axes of the conventional cell.", "The remaining notes are on the crystal's structure and ground state.", "The gap in r²SCAN is typically 20 to 30% too narrow, by our tests."], "structure": {"cell": {"a": 12.01, "b": 7.864, "c": 7.872, "beta": 109.64}, "sites": [["Al", "4c", 0.25, 0.25, 0], ["H", "8f", 0.0664, 0.018, 0.6793], ["H", "8f", 0.0872, 0.4914, 0.1711], ["H", "8f", 0.099, 0.291, 0.3772], ["P", "4e", 0, 0.8733, 0.25], ["P", "8f", 0.1687, 0.3968, 0.3093], ["O", "8f", 0.0828, 0.2302, 0.9031], ["O", "8f", 0.2381, 0.4871, 0.9607], ["O", "8f", 0.2416, 0.2837, 0.2321]], "relaxed_in": "r²SCAN", "starting_structure": "a calculated one from the Open Quantum Materials Database"}, "values": {"r²SCAN_gap_without_the_coupling_eV": 6.29, "r²SCAN_gap_with_the_coupling_eV": 6.29, "valence_top_at": "near k = (0, 0.63, 0)", "conduction_bottom_at": "Γ", "valence_spin_splitting_meV": 0, "valence_spin_splitting_coefficient_α_eV_Å": 0, "conduction_spin_splitting_meV": 0, "conduction_spin_splitting_coefficient_α_eV_Å": 0}, "ground_state": {"method": "r²SCAN", "program": "dft", "energy_above_hull_meV_per_atom": 33, "magnetic_order": "none"}, "notes_on_the_results": {"notes": ["Without the coupling, neither edge is a threefold level that lies clear of the other bands, so no split-off energy is given."]}, "run_times": {"this_property": ["r²SCAN+SOC single point with band energies (32 atoms, 24 k-points, with a search for the band edges over many further k-points): 21 s on 16 vCPUs (Intel Xeon)."]}}